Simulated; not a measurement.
{"formula": "K2Sc2SnO6", "space_group": "C2/m", "property": "spin–orbit splittings at the band edges", "method": {"name": "r²SCAN with spin–orbit coupling", "program": "dft", "known_error": "In our tests on 11 semiconductors with no atom heavier than tellurium, r²SCAN's split-off energies were typically 5% under the measured ones (in Carrier and Wei, arXiv:cond-mat/0403409), while its gaps are usually too narrow, and its spin splittings have had only one test against measurement (Sakano et al., arXiv:1205.3005)."}, "notes": ["The bands, and so the gap, were made self-consistent with spin–orbit coupling, with no atom moved.", "The crystal has an inversion, which with time reversal keeps every level twofold, so no band's spins are split.", "Coordinates of k are in the reciprocal axes of the conventional cell.", "The remaining notes are on the crystal's structure and ground state.", "The gap in r²SCAN is typically 20 to 30% too narrow, by our tests."], "values": {"r²SCAN_gap_without_the_coupling_eV": 4.29, "r²SCAN_gap_with_the_coupling_eV": 4.29, "valence_top_at": "zone-boundary point k = (0, 1, 0)", "conduction_bottom_at": "Γ", "valence_spin_splitting_meV": 0, "valence_spin_splitting_coefficient_α_eV_Å": 0, "conduction_spin_splitting_meV": 0, "conduction_spin_splitting_coefficient_α_eV_Å": 0}, "structure": {"cell": {"a": 5.515, "b": 9.52, "c": 6.528, "beta": 106.62}, "sites": [["K", "4g", 0, 0.1685, 0], ["Sc", "4h", 0, 0.3343, 0.5], ["Sn", "2c", 0, 0, 0.5], ["O", "4i", 0.2659, 0, 0.3302], ["O", "8j", 0.2195, 0.166, 0.6705]], "relaxed_in": "r²SCAN", "starting_structure": "a calculated one from the Alexandria database"}, "ground_state": {"method": "r²SCAN", "program": "dft", "energy_above_hull_meV_per_atom": 8, "magnetic_order": "none"}, "notes_on_the_results": {"notes": ["Without the coupling, neither edge is a threefold level that lies clear of the other bands, so no split-off energy is given."]}, "run_times": {"this_property": ["r²SCAN+SOC single point with band energies (11 atoms, 63 k-points, with a search for the band edges over many further k-points): 9 s on 16 vCPUs (AMD EPYC)."]}}